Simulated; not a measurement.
{"formula": "CaMgP2Se6", "space_group": "R3", "property": "Seebeck coefficient against doping and temperature", "of": {"carriers": "holes"}, "method": {"name": "Boltzmann equation at a constant relaxation time, on r²SCAN's bands with spin–orbit coupling and without rVV10", "program": "The DFT code and BoltzTraP2 26.3.1", "known_error": "In our only tests with gaps over 1 eV in r²SCAN, on three oxides and TiCoSb, whose gaps reach 2.2 eV, it fell short of all 14 measured coefficients, typically by a third."}, "notes": ["BoltzTraP2 interpolated the bands from 218 k-points that symmetry leaves distinct, and misses further points near the edges by about 1 meV.", "Each mass is that of one parabolic band with as many holes and the same conductivity or Seebeck coefficient.", "The values without an axis are for grains of all orientations side by side.", "While one sign of carrier conducts, the coefficient depends on how the relaxation time changes with energy, and not on its length. The second set of values has scattering in proportion to the density of states, which in doped crystals missed measurements by more, nearly always falling short, and sometimes had the wrong sign.", "Doping only moves the Fermi level in the static crystal's bands, which is crude at 10²¹ per cm³. Phonon drag and polarons are left out, and whether the crystal can be so doped or so heated isn't calculated.", "The remaining notes are on the crystal's structure and ground state.", "The gap in r²SCAN+rVV10 is typically 20 to 30% too narrow, by our tests."], "caution": "Some of these results are doubtful; see the notes after them.", "values": {"net_doping_per_cm3": [1e+18, 1e+19, 1e+20, 1e+21], "seebeck_coefficient_microvolt_per_K": {"300 K": [655, 457, 261, 81], "600 K": [732, 533, 336, 147], "900 K": [784, 586, 388, 197]}, "seebeck_coefficient_with_scattering_by_density_of_states_microvolt_per_K": {"300 K": [607, 409, 215, 39], "600 K": [683, 485, 287, 95], "900 K": [735, 536, 338, 146]}, "seebeck_coefficient_by_axis_microvolt_per_K": {"a": {"300 K": [655, 457, 261, 80], "600 K": [730, 531, 334, 144], "900 K": [780, 582, 384, 192]}, "c": {"300 K": [652, 454, 260, 106], "600 K": [782, 585, 389, 216], "900 K": [864, 666, 469, 281]}}, "conductivity_over_relaxation_time_1e18_per_ohm_m_s": {"300 K": [0.015, 0.15, 1.4, 11], "600 K": [0.0095, 0.095, 0.92, 7.5], "900 K": [0.0065, 0.065, 0.64, 5.6]}, "conductivity_over_relaxation_time_by_axis_1e18_per_ohm_m_s": {"a": {"300 K": [0.021, 0.21, 2.1, 16], "600 K": [0.014, 0.14, 1.3, 11], "900 K": [0.0094, 0.093, 0.92, 8.0]}, "c": {"300 K": [0.0013, 0.013, 0.12, 0.93], "600 K": [0.00098, 0.0098, 0.097, 0.9], "900 K": [0.00093, 0.0093, 0.093, 0.91]}}, "fermi_level_below_the_valence_band_top_eV": {"300 K": [-0.14, -0.08, -0.02, 0.07], "600 K": [-0.34, -0.22, -0.1, 0.04], "900 K": [-0.57, -0.39, -0.21, -0.02]}, "conductivity_mass_in_electron_masses": {"300 K": [1.9, 1.9, 2.0, 2.6], "600 K": [3.0, 3.0, 3.0, 3.8], "900 K": [4.3, 4.3, 4.4, 5.0]}, "seebeck_mass_in_electron_masses": {"300 K": [3.5, 3.5, 3.4, 2.8], "600 K": [3.2, 3.2, 3.1, 3.0], "900 K": [3.2, 3.2, 3.2, 3.1]}, "highest_power_factor_over_relaxation_time_1e10_W_per_m_K2_s": {"300 K": 12, "600 K": 17, "900 K": 22}, "doping_at_that_power_factor_per_cm3": {"300 K": 3e+20, "600 K": 6e+20, "900 K": 1e+21}, "seebeck_coefficient_at_that_power_factor_microvolt_per_K": {"300 K": 173, "600 K": 186, "900 K": 197}, "gap_of_these_bands_eV": 2.46}, "structure": {"cell": {"a": 6.579, "c": 20.338}, "sites": [["Ca", "3a", 0, 0, 0], ["Mg", "3a", 0, 0, 0.3408], ["P", "3a", 0, 0, 0.615], ["P", "3a", 0, 0, 0.7251], ["Se", "9b", 0.0044, 0.6327, 0.9175], ["Se", "9b", 0.0228, 0.3397, 0.4236]], "relaxed_in": "r²SCAN+rVV10", "starting_structure": "a calculated one from the Materials Project"}, "ground_state": {"method": "r²SCAN+rVV10", "program": "dft", "energy_above_hull_meV_per_atom": 28, "magnetic_order": "none"}, "notes_on_the_results": {"notes": ["The bands have a gap of 2.46 eV, against a gap of 2.50 eV without spin–orbit coupling.", "Within 0.3 eV of their top, the valence bands have maxima at a point near k = (0.69, −0.36, 0.26) (2 valleys, in one spin–orbit branch), at a point near k = (0.31, 0.36, 0.07) (2 valleys, in one spin–orbit branch, 0.03 eV lower), at Γ (one valley, 0.17 eV lower), at a point near k = (0.32, 0.28, 0.75) (2 valleys, in one spin–orbit branch, 0.17 eV lower) and further off at other points. Here k is in the reciprocal axes of the conventional cell. Valleys with a barrier of under 15 meV between them count as one. Where the coupling parts the spins, a valley that is named for a point may lie beside it.", "The highest power factor is sought among the dopings of 10¹⁷ to 10²¹ per cm³ that give the coefficient the carriers' own sign, and leave the Fermi level within 0.5 eV of the gap. At 900 K it is still rising at one of those limits."]}, "run_times": {"this_property": ["r²SCAN single point, 2 runs (10 atoms): 9 s (50 k-points) and 20 s (196 k-points) on 4 vCPUs (AMD EPYC).", "r²SCAN single point with band energies, 3 runs (10 atoms, 50 k-points): from 18 s (bands at 38 k-points) to 19 s (bands at 39 k-points) on 4 vCPUs (AMD EPYC), summing to 56 s.", "r²SCAN+SOC single point with band energies, 3 runs (10 atoms, 50 k-points): from 20 s (bands at 35 k-points) to 37 s (bands at 100 k-points) on 16 vCPUs (AMD EPYC), summing to 91 s.", "BoltzTraP2, band interpolation and Boltzmann transport (10 atoms, 20 bands, 218 irreducible k-points): 9 s on 4 vCPUs (AMD EPYC).", "BoltzTraP2, band interpolation and search for valleys (10 atoms, 20 bands, 218 irreducible k-points): 4 s on 4 vCPUs (AMD EPYC).", "Together these used 31 vCPU-minutes."]}}